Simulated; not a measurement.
{"formula": "Sc7Al3", "space_group": "Immm", "property": "a calculation that gave no result", "of": {"calculation": "magnetocrystalline anisotropy", "settings": {"functional": "r2SCAN", "self-consistent": false}}, "method": {"name": "magnetocrystalline anisotropy, for the crystal as relaxed in r²SCAN", "program": "dft"}, "caution": "The crystal's structure or ground state is in some doubt; see the notes after the results.", "structure": {"cell": {"a": 4.748, "b": 6.2, "c": 14.668}, "sites": [["Sc", "2a", 0, 0, 0], ["Sc", "4j", 0.5, 0, 0.2994], ["Sc", "8l", 0, 0.2466, 0.3901], ["Al", "2d", 0.5, 0, 0.5], ["Al", "4i", 0, 0, 0.1985]], "relaxed_in": "r²SCAN", "starting_structure": "a calculated one from the Alexandria database"}, "ground_state": {"method": "r²SCAN", "program": "dft", "energy_above_hull_meV_per_atom": 16, "magnetic_order": "ferromagnetic", "kind_of_order_is_decided_in_this_method": false}, "notes_on_the_results": {"notes": ["The anisotropy is not settled, since the spins' response to spin–orbit coupling could not be solved.", "The remaining notes are on the crystal's structure and ground state.", "The magnetic order is undecided, since the lowest states are too close to rank with confidence. DFT often gives a metal weak moments that the real one lacks, so this one's may not be real."]}, "run_times": {"this_calculation": ["r²SCAN single point with force-theorem magnetic anisotropy, stopped by an error (10 atoms, 243 k-points, spin-polarised): 35 s on 16 vCPUs (AMD EPYC)."]}}